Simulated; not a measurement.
{"fragment": "SiH2Cl", "formula": "SiH2Cl", "covered_by": "F*, 8 in the cell, or 5.1 a nm²", "face": "IrSi(011)", "about": "Part of a network of reactions for the thermal atomic layer deposition of IrSi on itself. The slab was cut from the crystal at rev-vdW-DF2's lattice (a = 5.556, b = 3.295, c = 6.265 Å), and is 7.4 Å thick, with its lowest 50% of atoms held and Si outermost. In rev-vdW-DF2 it had the lowest surface energy, by only 1 to 3%, of 38 endings of 9 low-index faces that aren't polar, each in its smallest cell, at chemical potentials midway between those of the film's equilibria with its two neighbouring solids. In rev-vdW-DF2's tests of this slab with Cl, CO and an adatom, a finer k-mesh than the energies' moved an energy of adsorption by up to 0.03 eV (1.6%), and more held layers by 0.07 eV (4.1%), where the percentages are of those energies' mean size.", "method": "Plane-wave PAW DFT in our DFT code. rev-vdW-DF2 made the structures and vibrations, from starts that learned potentials proposed, and r²SCAN+rVV10, optB88-vdW and RPBE are single points on those structures. optB88-vdW is close kin to rev-vdW-DF2, so their agreement shows little. RPBE has no dispersion, so it binds large fragments too weakly, to the slab and to each other. A star marks what is adsorbed. Energies are electronic, with no zero-point energy unless they say so. PET-MAD ran with D3 dispersion. The slab is Ir48Si48, with its lowest 48 atoms held, in a cell of 1.57 nm² by 22.5 Å, with a dipole correction. Its k-mesh is 2×2 shifted for structures and 2×2 shifted for energies, which are extrapolated from a Gaussian smearing of 0.2 eV. Each energy had a search for lower electronic states. rev-vdW-DF2's also tested for a magnet, and the other methods have spin only where it found one. In a bond or a structure the slab's atoms are marked (s) and the layer's (l), and z is from the slab's highest atom under the layer alone. Atoms count as bonded within 1.22 times the sum of their covalent radii plus 0.1 Å, and hollows of different stacking aren't told apart. Wavenumbers are with the slab held still, so by the reduced mass the stretch of a bond to one of its atoms is too low, by up to about half where that atom is much the lighter. The layer is held still too, so the stretch of a heavy atom's bond to one of its light atoms can be several times too low. The layer's copies are spectators, and whatever the equation names is added to them. Every structure has that same count, which stay whole on the slab but are arranged anew, and its energy is taken against the layer alone, as its own search arranged it, which needn't be the lowest way. What is added can squeeze the spectators into the rest of a small cell, which can cost more than on a wide face at this coverage. Only a metal atom that is added, bare or in a complex, may bond to spectators, and not if one of its ligands is their like. Any other bond to one counts as another species, and so as another step. Whether such a layer would form, or last at a process's temperature, isn't tested here.", "the_layer_alone_in_rev-vdW-DF2": {"copies_by_their_bonds": {"F to 1 Si": 8}}, "known_errors": ["Against 9 binding energies of H, O and small molecules on Ru, Rh and Ir, derived from measurements, the mean absolute error was 0.33 eV (29% of the mean size) in rev-vdW-DF2, 0.49 (43%) in r²SCAN+rVV10, 0.33 (29%) in optB88-vdW and 0.29 (25%) in RPBE. In rev-vdW-DF2, all of them were too strong. RPBE's error is mostly that of NH₃ and two alkanes, which it binds too weakly or not at all. In rev-vdW-DF2, 7 differences between them of over 0.2 eV (0.61 on average) were 25% off, and 100% had the right sign. So rev-vdW-DF2 missed our pass mark (0.2 eV and 25%, with differences under 50% off and 85% right in sign). Trends between faces are barely tested. No measured case had a halogen, a precursor or a large ligand, or was on Mo or a compound.", "That check is of clean faces. Among spectators only two values were checked, water's binding among O on Ru and CO's barrier to burning among O on Rh (with 0.44 of a layer, against the measured 0.5), and the mean absolute error was 0.18 eV (20% of the mean size) in rev-vdW-DF2, 0.33 (37%) in r²SCAN+rVV10, 0.18 (21%) in optB88-vdW and 0.27 (30%) in RPBE. These are too few for a pass.", "A lower arrangement may exist. A fragment that is no step's reactant has seldom had such a start.", "Of 161 random states and tops on covered faces, a search twice as long from another seed found one lower by over 0.1 eV for 29 (18%), by 1.12 eV at most, and only a higher one for 25. It found one for 1 of the 2 that had none.", "In 14 random cases with no spin in the narrower cells, VASP's r²SCAN+rVV10 gave the saddles' heights over their two ends within 0.008 eV of this program's on average (1.0% of their mean size), and 0.04 eV at worst."], "search": "The learned potential PET-MAD relaxed 64 starts, and then 32 changes to the lowest. Some were set aside, as it broke up (16 starts); it bonded to a spectator (5 starts); a spectator rose out of contact with the slab (3 starts). Another learned potential relaxed the lowest again. DFT relaxed 2 of the proposed structures.", "reaction": "SiH4(g) + HCl(g) → SiH2Cl* + 1.5 H2(g)", "its_energy_eV": {"covered": {"rev-vdW-DF2": -2.01, "r²SCAN+rVV10": -2.23, "optB88-vdW": -2.03, "RPBE": -0.96, "range": "1.27 eV, 70% of their mean size (0.22 eV without RPBE)", "signs": "agree"}, "clean": {"rev-vdW-DF2": -2.43, "r²SCAN+rVV10": -2.7, "optB88-vdW": -2.32, "RPBE": -1.65}}, "rise_from_the_clean_face_eV": {"rev-vdW-DF2": 0.42, "r²SCAN+rVV10": 0.47, "optB88-vdW": 0.29, "RPBE": 0.69, "range": "0.40 eV, 86% of their mean size (0.18 eV without RPBE)", "signs": "agree"}, "in_rev-vdW-DF2": {"bonded": "Si to 1 Ir; Cl to 1 Ir", "bonded_on_the_clean_face": "Si to 2 Ir; H to 1 Ir; Cl to 1 Si", "bonds_to_the_slab_Å": {"Si1–Ir(s)": [2.38], "Cl4–Ir(s)": [2.74]}, "own_bonds_Å": {"Si1–H2": 1.48, "Si1–H3": 1.49, "Si1–Cl4": 2.13}, "bader_charge_e": 0.53, "bader_charges_e": {"Si1": 2.39, "H2": -0.6, "H3": -0.63, "Cl4": -0.63}, "work_function_eV": {"the_layer_alone": 6.68, "with_it": 6.46}, "wavenumbers_cm-1": "80 128 137 162 308 454 546 675 787 934 2144 2222", "to_the_nearest_spectators_Å": ["Cl4–F(l) 2.95", "Si1–F(l) 3.05", "Si1–F(l) 3.06"], "structure_Å": "Si1 0.00 0.00 1.46; H2 0.72 -0.77 2.49; H3 0.18 1.46 1.69; Cl4 -2.04 -0.36 1.93; Ir(s) 0.38 -0.60 -0.81; Ir(s) -2.26 0.46 -0.67; F(l) -4.90 0.29 1.59; F(l) 0.07 -3.05 1.63; F(l) 3.04 -0.29 1.56"}, "run_times": ["a search for a fragment's layers with the learned potential PET-MAD (120 atoms): 2,787 s on 16 vCPUs (AMD EPYC).", "anneals by molecular dynamics, and relaxations with a learned potential, and not DFT (104 atoms): 129 s on one shared H100.", "relaxations with a learned potential, and not DFT, 2 runs (104 to 108 atoms): 1 to 2 s each on one shared H100.", "rev-vdW-DF2 relaxation of a slab in our DFT code, 4 runs (104 to 108 atoms): 95 to 283 s each on 16 vCPUs (AMD EPYC, Intel Xeon).", "rev-vdW-DF2 single point on a slab in our DFT code, with a search for lower electronic states, 3 runs (104 to 108 atoms): 74 to 324 s each on 16 vCPUs (AMD EPYC, Intel Xeon).", "a search for a fragment's poses with the learned potential PET-MAD (100 atoms): 178 s on 16 vCPUs (AMD EPYC).", "a search for a fragment's poses among spectators with the learned potential PET-MAD (108 atoms): 251 s on 16 vCPUs (AMD EPYC).", "r²SCAN+rVV10 single point on a slab in our DFT code, with a search for lower electronic states, 2 runs (104 to 108 atoms): 170 to 200 s each on 16 vCPUs (AMD EPYC).", "optB88-vdW single point on a slab in our DFT code, with a search for lower electronic states, 2 runs (104 to 108 atoms): 47 to 58 s each on 16 vCPUs (AMD EPYC, Intel Xeon).", "RPBE single point on a slab in our DFT code, with a search for lower electronic states, 2 runs (104 to 108 atoms): 25 to 49 s each on 16 vCPUs (AMD EPYC).", "rev-vdW-DF2 force constants of an adsorbate by finite differences in our DFT code (108 atoms): 369 s on 16 vCPUs (AMD EPYC)."]}